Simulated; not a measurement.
{"property": "binding energies and charge levels of a defect pair", "host": "bulk 2H-MoS₂", "formula": "MoS2", "space_group": "P6_3/mmc", "defect": "P on a site of S next to Ti on a site of Mo", "symbol": "P_S–Ti_Mo", "method": "The defects' values and the gaps are calculated by DFT, and not measured. The main ones are the hybrid HSE06's, with r²SCAN's beside them where those were obtained. The program is the DFT code (and for some runs version 0.2.0), a plane-wave PAW code, at 420 eV, with one mean-value k-point in each supercell. In every functional the cell is held at the measured lattice, and the host's sites and the distances between them are r²SCAN's. At each charge r²SCAN relaxed many starts in the small cell (sites, bonds made or broken, spins and random moves), and the best of those in the main cell. HSE06 then relaxed the best few at the charges that might be stable, with further starts where a carrier might settle on one atom. Charged cells have Kumagai and Oba's correction (Phys. Rev. B 89, 195205), by our own code, with the static permittivity. Band edges are the perfect crystal's in the same functional, a hybrid's from a coarse mesh plus r²SCAN's change to a fine one, and they aren't shifted to the measured gap. As a check of the size, r²SCAN's lowest structures were relaxed again in the large cell. There is no spin–orbit coupling, dispersion term or vibrational energy. Each run's spin is collinear and fixed. Open shells with no net spin were tried only on dangling bonds in a covalent crystal, or where some moments had turned over by themselves. Holes on separate anions were mostly tried only with parallel spins, so their net spin is undecided.", "known_error": "Against 60 measured levels of pairs, most of them in Si and none a deep one in an oxide, this method's HSE06 missed by 0.09 eV on average and by at most 0.42, so close levels or spins may be in the wrong order, and 14 of the 60 came out metastable or at or beyond a band's edge. Against 18 measured binding energies HSE06 missed by 0.21 eV on average and by at most 0.74, nearly always binding too strongly. Other functionals' values weren't checked against measurements. Levels in wide-gap oxides and nitrides are probably less sure, since they move with the share of exact exchange. The large cell moved about 95% of r²SCAN's levels and bindings by 0.09 eV or less, though it tends to move a layered host's further. Searching 61 defects again, with three times the random moves, found a lower state in HSE06 for 5 of them, by 0.2 to 0.5 eV, and at 7 of 183 stable charges.", "definitions": "The two parts are nearest neighbours of their kinds of site, and an interstitial lies beside its partner or on an atom beside it. A binding energy is the separate parts' energy less the pair's, so it's positive where they attract. At a fixed charge the parts share it in the cheapest way that their counted states allow, which may leave a hole (h⁺) or an electron (e⁻) to the crystal. At a given Fermi level each has its own stable charge, and electrons come and go at that level. A neutral defect is the lowest of its neutral state and its charged ones with their carriers given to the crystal, at the band's edge or self-trapped. Each charge has the lowest sites, shape and spin that were found for it, so a level may join states on unlike sites. Levels are thermodynamic. Stable charges, structures and unlabelled values are HSE06's. A level at or just beyond an edge is of a localised state, and may lie inside the real gap, above all where HSE06's is too narrow. Another functional's values are for the same charges, from its own valence band, and may lie outside its own gap. They're left out where no such state was obtained in it, or its lowest isn't counted. A state isn't counted if a carrier has over 30% of its weight spread on the far half of the atoms, so shallow, hydrogen-like levels are missing, and such a donor or acceptor shows as charged across the gap. Nor is one in which the host breaks down at an extreme charge, by joining its anions with more holes than the parts bring or by further atoms leaving their sites, though most that have a milder charge's shape do count, as do most pairs with v_O at +2. Such states weren't searched in full. A state's energy is its cell's less the perfect cell's, with its electrons exchanged at the valence band's top and no reservoir for its atoms. Its nearest atoms are in Å from its middle. An atom's moment is the spin in its share of the cell, which can be a neighbour's dangling bond's. A small v is a vacancy.", "notes_with_values_in_HSE06_unless_they_name_another_method": ["Some of these results are doubtful; see the notes after them."], "band_gap_eV": {"HSE06": 1.44, "r2SCAN": 1.0}, "binding_energies": {"at_fixed_charge": [{"reaction": "P_S(-1) + Ti_Mo(0) → P_S–Ti_Mo(-1)", "binding_eV": {"HSE06": -0.25, "r2SCAN": -0.32, "r2SCAN_in_the_large_cell": -0.33}}, {"reaction": "P_S(-1) + Ti_Mo(-1) → P_S–Ti_Mo(-2)", "binding_eV": {"HSE06": -0.7, "r2SCAN": -0.71, "r2SCAN_in_the_large_cell": -0.68}}, {"reaction": "P_S(-1) + Ti_Mo(-2) → P_S–Ti_Mo(-3)", "binding_eV": {"HSE06": -1.33, "r2SCAN": -1.24, "r2SCAN_in_the_large_cell": -1.2}}], "by_fermi_level_in_HSE06": [{"fermi_level": "the valence band's top", "reaction": "P_S(-1) + Ti_Mo(0) → P_S–Ti_Mo(-1)", "binding_eV": {"HSE06": -0.25}}, {"fermi_level": "mid-gap", "reaction": "P_S(-1) + Ti_Mo(-2) → P_S–Ti_Mo(-2) + e⁻", "binding_eV": {"HSE06": -0.81}}, {"fermi_level": "the conduction band's bottom", "reaction": "P_S(-1) + Ti_Mo(-2) → P_S–Ti_Mo(-3)", "binding_eV": {"HSE06": -1.33}}], "between_neutral_defects_in_HSE06": {"binding_eV": {"HSE06": -0.25}, "with_their_carriers_in_the_crystal": ["P_S–Ti_Mo(-1)", "P_S(-1)"]}, "further_apart_in_r2SCAN": {"charge": -3, "about": "Some pairings beyond nearest neighbours, on the nearest pair's kinds of site, each relaxed once at its spin, with no search. A negative energy means that it's bound more strongly.", "pairings": [{"sites_apart_Å": 3.98, "energy_above_the_nearest_pair_eV": {"r2SCAN": -0.58}}, {"sites_apart_Å": 4.61, "energy_above_the_nearest_pair_eV": {"r2SCAN": -1.16}}, {"sites_apart_Å": 5.08, "energy_above_the_nearest_pair_eV": {"r2SCAN": -0.61}}, {"sites_apart_Å": 5.08, "energy_above_the_nearest_pair_eV": {"r2SCAN": -0.6}}, {"sites_apart_Å": 5.08, "energy_above_the_nearest_pair_eV": {"r2SCAN": -0.59}}, {"sites_apart_Å": 5.08, "energy_above_the_nearest_pair_eV": {"r2SCAN": -0.56}}]}}, "stable_charges_in_HSE06": [-1, -2, -3], "charge_transition_levels": [{"transition": "(-1/-2)", "above_valence_band_eV": {"HSE06": 0.63, "r2SCAN": 0.47, "r2SCAN_in_the_large_cell": 0.43}, "below_conduction_band_in_HSE06_eV": 0.81}, {"transition": "(-2/-3)", "above_valence_band_eV": {"HSE06": 1.24, "r2SCAN": 0.97, "r2SCAN_in_the_large_cell": 0.91}, "below_conduction_band_in_HSE06_eV": 0.2}], "levels_at_or_just_beyond_an_edge_in_HSE06": [{"transition": "(0/-1)", "above_valence_band_eV": {"HSE06": -0.03, "r2SCAN": -0.14}, "below_conduction_band_in_HSE06_eV": 1.47}], "parts_alone": {"P_S": {"stable_charges_in_HSE06": [-1], "charge_transition_levels": []}, "Ti_Mo": {"stable_charges_in_HSE06": [0, -1, -2], "charge_transition_levels": [{"transition": "(0/-1)", "above_valence_band_eV": {"HSE06": 0.17, "r2SCAN": 0.08, "r2SCAN_in_the_large_cell": 0.09}, "below_conduction_band_in_HSE06_eV": 1.26}, {"transition": "(-1/-2)", "above_valence_band_eV": {"HSE06": 0.61, "r2SCAN": 0.44, "r2SCAN_in_the_large_cell": 0.39}, "below_conduction_band_in_HSE06_eV": 0.82}]}}, "states": [{"method": "HSE06", "charge": 0, "stable_for_fermi_levels_eV": null, "net_spin_μB": 1, "structure": "One P lies on a 3-fold site of S, with 2 Mo at 2.39 Å and 1 Ti at 2.48 Å. One Ti lies on a 6-fold site of Mo, with 5 S at 2.38 to 2.41 Å and 1 P at 2.48 Å. Those two atoms are 2.48 Å apart. Its largest moments, in μB, are 0.26 on Mo, 0.25 on Ti, 0.24 on Mo and 0.22 on P.", "energy_eV": {"HSE06": 2607.016}, "of_which_Kumagai_Oba_correction_eV": 0}, {"method": "HSE06", "charge": -1, "stable_for_fermi_levels_eV": [0.0, 0.63], "net_spin_μB": 0, "structure": "One P lies on a 3-fold site of S, with 2 Mo at 2.36 to 2.37 Å, 1 Ti at 2.44 Å and 1 S at 3.04 Å. One Ti lies on a 6-fold site of Mo, with 5 S at 2.39 to 2.43 Å and 1 P at 2.44 Å. Those two atoms are 2.44 Å apart.", "energy_eV": {"HSE06": 2606.987}, "of_which_Kumagai_Oba_correction_eV": 0.199, "nearest_atoms": ["P -0.83 -0.48 0.76", "Ti 0.83 0.48 -0.76", "Mo -2.40 0.43 -0.75", "Mo -0.83 -2.30 -0.75", "S 2.42 -0.47 0.76", "S 0.81 2.33 0.75", "S 2.41 -0.48 -2.28", "S 0.80 2.34 -2.28", "S -0.81 -0.47 -2.28", "S 0.81 -3.18 0.77", "S -2.35 2.29 0.77", "S -3.99 -0.48 0.78", "S -2.40 -3.22 0.78", "Mo 4.00 0.45 -0.77", "Mo 2.40 3.24 -0.76", "Mo 2.42 -2.31 -0.75", "Mo -0.79 3.25 -0.75"], "next_state_found": {"method": "HSE06", "higher_by_eV": {"HSE06": 0.2}, "net_spin_μB": 2, "structure": "One P lies on a 3-fold site of S, with 2 Mo at 2.41 Å and 1 Ti at 2.48 Å. One Ti lies on a 6-fold site of Mo, with 5 S at 2.37 to 2.41 Å and 1 P at 2.48 Å. Those two atoms are 2.48 Å apart. Its largest moments, in μB, are 0.35 on Ti, 0.31 on P, 0.30 on Mo, 0.29 on Mo, 0.19 on Mo and 0.19 on Mo."}}, {"method": "HSE06", "charge": -2, "stable_for_fermi_levels_eV": [0.63, 1.24], "net_spin_μB": 1, "structure": "One P lies on a 3-fold site of S, with 2 Mo at 2.39 Å, 1 Ti at 2.47 Å and 1 S at 3.09 Å. One Ti lies on a 6-fold site of Mo, with 5 S at 2.39 to 2.41 Å and 1 P at 2.47 Å. Those two atoms are 2.47 Å apart. Its largest moments, in μB, are 0.24 on P, 0.23 on Mo, 0.22 on Mo and 0.18 on Ti.", "energy_eV": {"HSE06": 2607.616}, "of_which_Kumagai_Oba_correction_eV": 0.636, "nearest_atoms": ["P 0.82 -0.48 -0.79", "Ti -0.82 0.48 0.79", "S -2.40 -0.45 -0.75", "Mo 2.39 0.44 0.77", "S -2.41 -0.47 2.31", "S -0.81 2.31 -0.75", "Mo 0.81 -2.30 0.77", "S -0.80 2.33 2.31", "S 0.80 -0.46 2.30", "S 3.96 -0.47 -0.77", "S 2.39 -3.21 -0.77", "S -0.80 -3.17 -0.76", "S 2.35 2.29 -0.76", "Mo -4.00 0.46 0.78", "Mo -2.40 3.24 0.78", "Mo -2.41 -2.30 0.77", "Mo 0.78 3.25 0.77"]}, {"method": "HSE06", "charge": -3, "stable_for_fermi_levels_eV": [1.24, 1.44], "net_spin_μB": 0, "structure": "One P lies on a 3-fold site of S, with 2 Mo at 2.43 Å, 1 Ti at 2.44 Å and 1 S at 3.13 Å. One Ti lies on a 6-fold site of Mo, with 5 S at 2.39 to 2.40 Å and 1 P at 2.44 Å. Those two atoms are 2.44 Å apart.", "energy_eV": {"HSE06": 2608.855}, "of_which_Kumagai_Oba_correction_eV": 1.339, "nearest_atoms": ["P 0.80 -0.46 -0.80", "Ti -0.80 0.46 0.80", "S 0.80 -0.46 2.33", "S -2.39 -0.45 -0.74", "S -0.80 2.30 -0.74", "S -2.40 -0.46 2.33", "S -0.81 2.31 2.32", "Mo 2.39 0.45 0.79", "Mo 0.80 -2.30 0.79", "S -0.80 -3.17 -0.74", "S 3.95 -0.46 -0.75", "S 2.35 2.28 -0.74", "S 2.37 -3.19 -0.75", "Mo -2.41 -2.30 0.79", "Mo 0.78 3.24 0.79", "Mo -4.00 0.46 0.79", "Mo -2.40 3.23 0.79"]}], "search": {"charges_tried": [-5, -4, -3, -2, -1, 0, 1, 2, 3], "r2SCAN_relaxations_in_the_small_cell": 330, "r2SCAN_relaxations_in_the_main_cell": 23, "HSE06_relaxations": 10}, "host_crystal": {"lattice": "measured (Physical Review B 65, 0921051, 2002), with the atoms relaxed in r²SCAN", "primitive_cell_Å": ["3.1690 0.0000 0.0000", "-1.5845 2.7444 0.0000", "0.0000 0.0000 12.3240"], "atoms_Å": ["Mo 0.0000 1.8296 3.0810", "Mo 1.5845 0.9148 9.2430", "S 0.0000 1.8296 7.6898", "S 1.5845 0.9148 4.6342", "S 1.5845 0.9148 1.5278", "S 0.0000 1.8296 10.7962"], "static_permittivity_in_r2SCAN_xx_yy_zz": [14.9, 14.9, 6.0], "supercells": {"small": {"atoms": 72, "nearest_image_Å": 11}, "main": {"atoms": 120, "nearest_image_Å": 12.7, "matrix": [[4, 0, 0], [0, -1, -1], [3, 5, 0]], "k_point": [0.23, 0.27, 0.25]}, "large": {"atoms": 240, "nearest_image_Å": 17.6}}}, "notes_on_the_results": {"notes_with_values_in_HSE06_unless_they_name_another_method": ["P_S–Ti_Mo(-3) fits a point charge poorly, so its correction may be off by 0.2 eV, by a rough estimate.", "P_S(0) has a state whose carrier is too diffuse for this cell (32% of it is on the far half of the atoms), which isn't counted. As the cell gives it, it would be stable by up to 0.11 eV, so a level near that band may be missing."]}, "run_times": ["search of many r²SCAN relaxations, four at a time, in the small cell, 13 runs (72 atoms): 793 to 2,059 s each on 16 vCPUs (AMD EPYC).", "r²SCAN relaxation, in the main cell, 30 runs: 61 to 241 s each on 8 vCPUs (AMD EPYC, Intel Xeon).", "HSE06 band edges, in the primitive cell (6 atoms): 14 s on 32 vCPUs (AMD EPYC).", "r²SCAN band edges, in the primitive cell, 2 runs (6 atoms): 10 s each on 32 vCPUs (AMD EPYC).", "HSE06 relaxation, in the main cell, 11 runs: 6 to 21 s each on one H100.", "r²SCAN relaxation, in the large cell: 50 s on 32 vCPUs (AMD EPYC).", "r²SCAN relaxation, in the large cell, 4 runs: 6 to 10 s each on one H100."]}